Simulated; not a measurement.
{"formula": "SrSiF", "space_group": "R-3m", "property": "phonon spectrum", "method": {"name": "harmonic phonons by finite displacements in r²SCAN", "program": "The DFT code for the forces and phonopy 4.13 for the interpolation, with our own scripts for the force constants and sums", "known_error": "In our tests of r²SCAN on insulators without moments, the highest optical frequency at Γ, without any longitudinal shift, was typically 1.3% from the measured one (91 crystals) and the entropy at 298 K 1.2% (62), with nine in ten within about 6 and 4%, but one soft polar mode was 30% too low."}, "notes": ["The force constants are from frozen waves at 8 distinct wavevectors, on a superlattice that is at least 15 Å across.", "The LO–TO splitting is from Born charges and ε∞ found by perturbation theory with r²SCAN.", "The sums over the modes are given whether or not the crystal survives to each temperature, and leave out anharmonicity and thermal expansion.", "An instability between the calculated wavevectors could be missed, as could a weak one to a uniform strain.", "The Debye temperature is that of a Debye spectrum with the same mean frequency, and can lie far from the usual one, which rests on the sound waves.", "The dispersion's lines are in the reciprocal axes of the conventional cell, and run from Γ up to the wave that doubles the primitive cell. A point with * is interpolated, which is least sure for the lowest branches, and can make a real mode imaginary. At ζ = 0 the longitudinal modes have their shift for that direction.", "Wavevectors q are in the reciprocal axes of the conventional cell.", "The remaining notes are on the crystal's structure and ground state.", "The gap in r²SCAN is typically 20 to 30% too narrow, by our tests."], "structure": {"cell": {"a": 3.979, "c": 27.157}, "sites": [["Sr", "6c", 0, 0, 0.2303], ["Si", "6c", 0, 0, 0.3509], ["F", "6c", 0, 0, 0.136]], "relaxed_in": "r²SCAN", "starting_structure": "a calculated one from the Alexandria database"}, "values": {"has_imaginary_modes": false, "highest_frequency_cm-1": 387, "optical_frequencies_at_gamma_cm-1": [88, 88, 121, 121, 173, 209, 237, 238, 238, 270, 270, 283, 385, 387, 387], "frequencies_at_zone_boundary_cm-1": {"q = (0, 0, 3/2)": [56, 56, 60, 60, 106, 109, 124, 124, 234, 238, 238, 270, 270, 286, 339, 385, 387, 387], "q = (0, 1/2, 1)": [78, 103, 112, 125, 159, 169, 177, 203, 203, 228, 230, 256, 279, 291, 299, 325, 346, 362], "q = (1/2, 0, 1/2)": [83, 106, 111, 124, 162, 170, 174, 203, 210, 227, 229, 248, 279, 289, 302, 324, 346, 362]}, "dispersion_cm-1": {"(ζ, 0, 0)": {"ζ = 0": [0, 0, 0, 88, 88, 121, 128, 173, 209, 237, 238, 269, 270, 270, 283, 385, 387, 387], "ζ = 3/8*": [76, 98, 106, 124, 156, 160, 168, 210, 212, 223, 230, 242, 278, 288, 303, 325, 347, 369], "ζ = 3/4": [70, 86, 91, 102, 135, 150, 151, 195, 211, 219, 229, 234, 275, 289, 303, 345, 359, 379], "ζ = 9/8*": [48, 56, 83, 87, 97, 130, 137, 152, 212, 234, 236, 253, 271, 295, 297, 372, 378, 385], "ζ = 3/2": [78, 103, 112, 125, 159, 169, 177, 203, 203, 228, 230, 256, 279, 291, 299, 325, 346, 362]}, "(ζ, ζ, 0)": {"ζ = 0": [0, 0, 0, 88, 88, 121, 128, 173, 209, 237, 238, 269, 270, 270, 283, 385, 387, 387], "ζ = 1/6*": [72, 86, 106, 117, 135, 154, 168, 204, 207, 220, 230, 234, 276, 288, 302, 337, 360, 364], "ζ = 1/4": [95, 110, 119, 132, 156, 166, 194, 204, 211, 220, 228, 233, 281, 293, 299, 324, 336, 345], "ζ = 1/3*": [111, 113, 117, 144, 163, 164, 197, 204, 216, 223, 226, 231, 287, 295, 296, 317, 317, 343], "ζ = 1/2": [78, 103, 112, 125, 159, 169, 177, 203, 203, 228, 230, 256, 279, 291, 299, 325, 346, 362]}, "(0, 0, ζ)": {"ζ = 0": [0, 0, 0, 88, 88, 121, 121, 173, 220, 238, 238, 270, 270, 283, 340, 385, 387, 387], "ζ = 3/8*": [16, 16, 28, 86, 86, 122, 122, 166, 223, 238, 238, 270, 270, 284, 340, 385, 387, 387], "ζ = 3/4*": [31, 31, 56, 79, 79, 123, 123, 151, 229, 238, 238, 270, 270, 285, 340, 385, 387, 387], "ζ = 9/8*": [45, 45, 70, 70, 83, 124, 124, 130, 232, 238, 238, 270, 270, 286, 339, 385, 387, 387], "ζ = 3/2": [56, 56, 60, 60, 106, 109, 124, 124, 234, 238, 238, 270, 270, 286, 339, 385, 387, 387]}}, "density_of_states": {"bin_width_cm-1": 20, "percent_of_modes": [0, 0, 1, 3, 6, 10, 5, 5, 8, 2, 11, 13, 2, 4, 10, 3, 4, 6, 4, 1]}, "mean_frequency_cm-1": 216, "mean_frequency_by_element_cm-1": {"Sr": 134, "Si": 270, "F": 244}, "debye_temperature_of_the_mean_frequency_K": 414, "widest_gap_cm-1": 0, "zero_point_energy_meV_per_atom": 40.1, "vibrational_free_energy_meV_per_atom": {"50 K": 40, "100 K": 37, "200 K": 23, "298 K": -1, "600 K": -116, "1000 K": -328}, "vibrational_entropy_J_per_K_mol_atoms": {"50 K": 1.9, "100 K": 7.7, "200 K": 19.2, "298 K": 27.8, "600 K": 44.3, "1000 K": 56.8}, "isochoric_heat_capacity_J_per_K_mol_atoms": {"50 K": 4.6, "100 K": 12.5, "200 K": 20.1, "298 K": 22.5, "600 K": 24.3, "1000 K": 24.7}, "isochoric_specific_heat_at_298_K_J_per_g_K": 0.502, "mean_on_site_force_constant_N_per_m": {"Sr": 107, "Si": 132, "F": 70}, "rms_displacement_along_one_axis_at_298_K_Å": {"Sr": 0.087, "Si": 0.083, "F": 0.103}, "rms_displacement_along_one_axis_at_0_K_Å": {"Sr": 0.041, "Si": 0.051, "F": 0.064}, "rms_displacement_by_axis_at_298_K_Å": {"Sr": {"c": 0.084, "perpendicular to c": 0.089}, "Si": {"c": 0.08, "perpendicular to c": 0.084}, "F": {"c": 0.1, "perpendicular to c": 0.105}}}, "ground_state": {"method": "r²SCAN", "program": "dft", "energy_above_hull_meV_per_atom": 56, "magnetic_order": "none"}, "notes_on_the_results": {"notes": ["The optical frequencies at Γ are without the shift of the longitudinal modes, which takes none above the highest.", "The zone's boundary is listed only where a wave doubles the cell. The softest mode there has 84% of its kinetic energy on Sr and 16% on F, and moves the atoms mostly perpendicular to c.", "The spectrum has no gap wider than 6 cm⁻¹."]}, "run_times": {"this_property": ["r²SCAN single point, 7 runs (6 atoms, 256 k-points): 11 to 28 s each on 4 vCPUs (Intel Xeon), summing to 2.9 min.", "r²SCAN single point, 37 runs: from 7 s (12 atoms, 128 k-points) to 45 s (24 atoms, 64 k-points) on 16 vCPUs, summing to 13 min.", "r²SCAN DFPT permittivity and Born charges with their ground state (6 atoms, 121 k-points, 800-point k-mesh for the density and further k-points of its own for the field's response): 2.0 min on 4 vCPUs (Intel Xeon).", "phonopy, phonon spectrum and thermal properties from given force constants (6 atoms): 2 s on 4 vCPUs (AMD EPYC).", "phonopy, phonon density of states from given force constants (6 atoms): 2 s on 4 vCPUs (AMD EPYC).", "phonopy, phonon dispersion from given force constants (6 atoms): 2 s on 4 vCPUs (AMD EPYC).", "Together these used 3.8 vCPU-hours."]}}